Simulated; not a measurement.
{"formula": "CsPuH2F6", "space_group": "C2/c", "property": "effective masses", "method": {"name": "r²SCAN without spin–orbit coupling or phonons, as the bare bands' conductivity masses, averaged over each edge's carriers at 300 K", "program": "The DFT code and BoltzTraP2 26.3.1"}, "notes": ["A carrier's mass is the harmonic mean over directions.", "The distance to the next band is the least at one k-point, among the states within 0.1 eV of the edge.", "The masses are averaged over magnetic domains.", "The moments are held in their order, which a real crystal may have lost at 300 K. Another order, even of nearly the same energy, can halve or double a heavy mass.", "Values are capped at 50 mₑ. A heavier mass is only rough, and the interpolation's noise can make it far too light.", "In reality an actinide's 5f bands are much changed by spin–orbit coupling and by correlation, which are left out, so the figures for any edge that is made of them are only a rough guide.", "The remaining notes are on the crystal's structure and ground state.", "A partly filled 5f shell has several states in r²SCAN, and a calculation can end in one that is up to 0.1 eV per atom above the lowest, with another gap and another ranking of the magnetic orders.", "r²SCAN puts the filled 5f levels of plutonium too high and the empty ones too low, so the real gap may be much wider than r²SCAN's, as it was by 1.5 to 2 eV in our tests of three dioxides.", "With spin–orbit coupling a gap in r²SCAN is usually too narrow, so it needn't be nearer the real one than the gap without.", "r²SCAN can choose the wrong magnetic order, or give one to a crystal that really has none."], "caution": "Some of these results are doubtful; see the notes after them.", "structure": {"cell": {"a": 8.914, "b": 9.826, "c": 7.277, "beta": 99.03}, "sites": [["Cs", "4e", 0, 0.1347, 0.25], ["Pu", "4e", 0, 0.5699, 0.25], ["H", "8f", 0.2119, 0.1386, 0.6648], ["F", "8f", 0.0612, 0.3859, 0.0683], ["F", "8f", 0.1669, 0.2513, 0.7019], ["F", "8f", 0.2424, 0.0397, 0.6206]], "relaxed_in": "r²SCAN", "starting_structure": "a calculated one from the Alexandria database"}, "values": {"electron_mass_mₑ": "over 50", "electron_masses_by_direction_mₑ": {"along b": "over 50", "along a": "over 50", "normal to the ab plane": "over 50"}, "electron_density_of_states_mass_mₑ": 25, "effective_density_of_conduction_states_at_300_K_per_cm3": 3.1e+21, "distance_to_the_next_conduction_band_of_its_spin_eV": 0.06, "hole_mass_mₑ": "over 50", "hole_masses_by_direction_mₑ": {"along b": "over 50", "along a": "over 50", "normal to the ab plane": "over 50"}, "hole_density_of_states_mass_mₑ": 26, "effective_density_of_valence_states_at_300_K_per_cm3": 3.3e+21, "distance_to_the_next_valence_band_of_its_spin_eV": 0.02}, "ground_state": {"method": "r²SCAN", "program": "dft", "energy_above_hull_meV_per_atom": 63, "magnetic_order": "antiferromagnetic"}, "notes_on_the_results": {"notes": ["Electrons: 5000 mₑ along b, 5900 along a and over 100000 normal to the ab plane, with a harmonic mean of 8100. Their density-of-states mass, with all bands and valleys, is 24.6 mₑ. At the edge's own wavevector, the next band of its spin lies 0.07 eV higher. Among the states within 0.1 eV of the edge, that vertical distance falls to about 0.06 eV.", "Holes: 280 mₑ along b, 330 along a and over 100000 normal to the ab plane, with a harmonic mean of 450. Their density-of-states mass, with all bands and valleys, is 25.9 mₑ. At the edge's own wavevector, the next band of its spin lies 0.02 eV lower. Among the states within 0.1 eV of the edge, that vertical distance is no smaller.", "The gap of these bands, 0.84 eV, is well under HSE06's, 3.65, so their edges may be other states than the real ones, or have other shapes.", "The magnetic cell is twice as large as the crystal's primitive cell. That folds the bands, so the next band can be the same one, brought from another wavevector.", "The remaining notes are on the crystal's structure and ground state.", "The ground state's moments on plutonium are the spins alone, without the orbital moments that spin–orbit coupling brings. The real moments on plutonium, and their order, may be quite different, or they may vanish.", "In its magnetic order, a distortion strains the crystal by up to 0.7% and shifts atoms by up to 0.06 Å, which is averaged out in the structure that is given.", "The ground state's band edges weren't searched for again with spin–orbit coupling, so its gap with that may be too wide."], "on_the_method": {"known_error": "We have no test on magnets or on bands as narrow as its electrons' and holes', whose masses depend strongly on the functional, and whose real carriers often hop as small polarons."}}, "run_times": {"this_property": ["r²SCAN single point with band energies, 5 runs (40 atoms, 72 k-points, spin-polarised): from 3.4 min (bands at 1 k-point) to 7.6 min (bands at 320 k-points) on 16 vCPUs (Intel Xeon), summing to 28 min.", "BoltzTraP2, band interpolation and Boltzmann transport (40 atoms, 16 bands, 51 irreducible k-points): 4 s on 4 vCPUs (AMD EPYC).", "Together these used 7.6 vCPU-hours."]}}